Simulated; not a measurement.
{"formula": "K3Al(PO4)2", "space_group": "C2/m", "property": "electric field gradients and quadrupole couplings", "method": {"name": "r²SCAN", "program": "dft", "known_error": "In our tests on 74 crystals, 83 quadrupole couplings of various elements lay typically 10% from the measured ones, and within 25% four times in five, though small ones can be far off."}, "notes": ["The gradients are for atoms at rest. Vzz is the tensor's principal value of largest size. A coupling is the size of eQVzz/h, for the isotope's tabulated quadrupole moment Q (Stone, IAEA, INDC(NDS)-0833, 2021). A site's number counts its element's sites in the structure's order.", "The remaining notes are on the crystal's structure and ground state.", "The gap in r²SCAN is typically 20 to 30% too narrow, by our tests."], "values": {"sites": {"K1": {"Vzz_1e21_V_per_m2": -1.24, "asymmetry": 0.67, "isotope": "39K", "quadrupole_coupling_size_MHz": 1.8, "highest_NQR_line_MHz": 0.968}, "K2": {"Vzz_1e21_V_per_m2": 0.68, "asymmetry": 0.78, "isotope": "39K", "quadrupole_coupling_size_MHz": 0.995, "highest_NQR_line_MHz": 0.546}, "Al": {"Vzz_1e21_V_per_m2": 0.81, "asymmetry": 0.45, "Vzz_axis": "at 71° to its shortest bond (to O)", "isotope": "27Al", "quadrupole_coupling_size_MHz": 2.87, "highest_NQR_line_MHz": 0.831}, "P": {"Vzz_1e21_V_per_m2": -1.84, "asymmetry": 0.16}, "O1": {"Vzz_1e21_V_per_m2": 10.7, "asymmetry": 0.01, "isotope": "17O", "quadrupole_coupling_size_MHz": 6.65, "highest_NQR_line_MHz": 2.0}, "O2": {"Vzz_1e21_V_per_m2": 7.68, "asymmetry": 0.02, "isotope": "17O", "quadrupole_coupling_size_MHz": 4.75, "highest_NQR_line_MHz": 1.43}, "O3": {"Vzz_1e21_V_per_m2": 10.4, "asymmetry": 0.13, "isotope": "17O", "quadrupole_coupling_size_MHz": 6.44, "highest_NQR_line_MHz": 1.93}}}, "structure": {"cell": {"a": 8.901, "b": 5.197, "c": 7.739, "beta": 90.73}, "sites": [["K", "2a", 0, 0, 0], ["K", "4i", 0.3107, 0, 0.2296], ["Al", "2c", 0, 0, 0.5], ["P", "4i", 0.3465, 0, 0.6987], ["O", "4i", 0.2025, 0, 0.588], ["O", "4i", 0.3078, 0, 0.89], ["O", "8j", 0.0575, 0.2569, 0.3372]], "relaxed_in": "r²SCAN", "starting_structure": "a guess, made by putting other elements into another crystal's structure, and relaxing or resizing it with learned potentials"}, "ground_state": {"method": "r²SCAN", "program": "dft", "energy_above_hull_meV_per_atom": 2, "magnetic_order": "none"}, "notes_on_the_results": {"notes": ["By Löwdin's projections, Al's p orbital along the axis of Vzz holds 0.43 electrons, and the two across it 0.44 each on average. These counts move charge from anions to cations, so they compare only between sites with like neighbours, and to about 0.03 electron. In our tests an imbalance of under 0.2 electron followed the gradient poorly.", "The remaining notes are on the crystal's structure and ground state.", "The crystal's relaxation began in space group P2_1/m with 28 atoms in the primitive cell, and ended within 0.03 Å of the higher symmetry of space group C2/m."]}, "run_times": {"this_property": ["r²SCAN single point with electric field gradients (14 atoms, 196 k-points): 21 s on 4 vCPUs (Intel Xeon).", "r²SCAN single point (14 atoms, 196 k-points): 33 s on 4 vCPUs (Intel Xeon).", "Together these used 3.6 vCPU-minutes."]}}